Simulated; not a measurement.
{"material": "amorphous B₀.₆Al₀.₄O₁.₅ on monolayer WSe₂", "family": "amorphous insulators on monolayer channels", "design": {"channel": "WSe2", "host": "B", "guest": "Al", "share": 0.4, "nitrogen": 0}, "what": "one periodic stack of amorphous B₀.₆Al₀.₄O₁.₅ and monolayer WSe₂, with two interfaces", "formula": "Al24W12B36H8O94Se24", "method": "A stack is periodic, with one perfect trigonal prismatic sheet of 12 formula units between the two faces of a film of the insulator. The film was melted and quenched alone by the learned potential PET-MAD, with every mass set to 25 u, and four hydrogens on each face, which extra anions balance (two H₂O in an oxide). Restraints kept it within 21 Å, the anions apart, and each hydrogen on an anion near its face. That potential, with D3's dispersion, laid the sheet on the film and set the stack's height. Then r²SCAN+rVV10 relaxed its atoms for up to about eight steps at Γ, and r²SCAN at one other k-point lined up the sheet and the film's middle by the potentials at their atoms. The insulator's edges are medians over 6 cells of the glass alone, which PET-MAD quenched and r²SCAN relaxed. They are from PBE0 with 1/ε∞ of exact exchange, in one snapshot of PET-MAD's zero-point and 300 K vibrations. The sheet is cut from the 2H crystal, as r²SCAN+rVV10 relaxes that. Its edges are the free sheet's in HSE06, each moved as spin–orbit coupling moves r²SCAN's. The code is our DFT code, but for the crystal, the spin–orbit shifts and the glass's ε∞, which are VASP's.", "check_against_measurements": {"summary": "This method failed its check, against 20 barriers for holes by photoemission on MoS₂ and WS₂ of one or more layers. A change of insulator was 1.31 eV off (root mean square), where 0.5 was allowed and predicting no change gives 1.28. The values were 1.0 eV off, and the worst, one each of TiO₂ and ZnO, 2.5 eV. Three changes of channel on silica were 0.95 eV off, against 0.57. Six conduction edges by internal photoemission were from 0.4 eV too low to 1.4 eV too high. These figures are from before hydrogen was tethered to the anions in the melt. The channel's gap, which the barrier for electrons subtracts, is unchecked, as are the density, the permittivity and the bonds.", "properties": {}}, "caveats": ["The barriers rest on the dipoles of the film's faces, which the potential and the assumed amount of hydrogen set, and the standard errors leave that out. The potential feels no long-range field, and nothing keeps a film unpolarised. So a stack's barriers are for the film's middle, between faces whose own can differ by 2 eV. An insulator that is grown on a sheet may meet it quite differently, and its screening of the sheet's gap isn't included.", "A stack has a gap if r²SCAN gives it over 0.3 eV at its one k-point. The others are averaged in, and the mean is unsound if they are the majority.", "By our own rule, a cell is partly crystallised if its cations' strongest Bragg peak is over half a perfect crystal's. Glassy ones have 0.15 to 0.4 of it, and some lie between.", "The hybrid's gaps of these glasses can miss those of real films by about 2 eV either way. Silica's is 9.9 eV against a measured 8.9 (Afanas'ev and Stesmans, 2000).", "The quick quench leaves defects in some films, such as molecules of water, or silicon with under four anions."], "this_stack": {"electron_barrier_ev": 0.993, "hole_barrier_ev": 6.064, "r2scan_gap_at_one_k_point_ev": 2.302}, "mean_of_all_stacks": {"electron_barrier_ev": 2.21, "hole_barrier_ev": 4.847, "percent_with_a_gap": 100.0}, "partly_crystallised": false, "strongest_bragg_peak_of_the_cations": 0.152, "closest_pair_across_without_hydrogen": {"atoms": "Se–O", "angstrom": 3.02}, "hydrogens_on_no_anion": 0, "oxygens_with_two_or_more_hydrogens": 1, "quench_ps": 14.4, "structure_from_learned_potential": {"lattice_angstrom": [[11.424, 0.0, 0.0], [-5.712, 9.894, 0.0], [0.0, 0.0, 26.827]], "sites_fractional": [["W", 0.1667, 0.6621, 0.058], ["Se", 0.8328, 0.3281, 0.9959], ["Se", 0.8339, 0.3288, 0.1202], ["W", 0.3341, 0.9956, 0.0582], ["Se", 0.0003, 0.6624, 0.9961], ["Se", 0.0005, 0.6617, 0.1203], ["W", 0.167, 0.1619, 0.0582], ["Se", 0.835, 0.8294, 0.9967], ["Se", 0.834, 0.8289, 0.1206], ["W", 0.3335, 0.4953, 0.0579], ["Se", 0.0004, 0.1614, 0.9963], ["Se", 0.0014, 0.1629, 0.1204], ["W", 0.5007, 0.8294, 0.0585], ["Se", 0.167, 0.4953, 0.9958], ["Se", 0.1655, 0.494, 0.119], ["W", 0.5006, 0.3283, 0.0581], ["Se", 0.1672, 0.9951, 0.9963], ["Se", 0.1675, 0.9958, 0.1204], ["W", 0.6683, 0.6626, 0.0581], ["Se", 0.3338, 0.3285, 0.9962], ["Se", 0.3338, 0.3293, 0.1201], ["W", 0.8347, 0.9959, 0.0587], ["Se", 0.5012, 0.6631, 0.9964], ["Se", 0.5011, 0.6619, 0.1194], ["W", 0.6668, 0.1623, 0.0584], ["Se", 0.3344, 0.8291, 0.9961], ["Se", 0.3332, 0.8281, 0.1201], ["W", 0.8336, 0.4953, 0.0581], ["Se", 0.5007, 0.1619, 0.996], ["Se", 0.5002, 0.162, 0.1204], ["W", 0.0005, 0.8287, 0.0585], ["Se", 0.6672, 0.4954, 0.9961], ["Se", 0.6671, 0.4956, 0.1201], ["W", 0.9994, 0.3276, 0.0577], ["Se", 0.6674, 0.9959, 0.9969], ["Se", 0.6674, 0.9956, 0.1205], ["B", 0.9715, 0.0152, 0.3929], ["O", 0.0868, 0.694, 0.6725], ["O", 0.2973, 0.1839, 0.3357], ["B", 0.2333, 0.6116, 0.2447], ["B", 0.2472, 0.0267, 0.6167], ["O", 0.1925, 0.1042, 0.6174], ["B", 0.2758, 0.4653, 0.2992], ["O", 0.7943, 0.8205, 0.6536], ["B", 0.1558, 0.8194, 0.3733], ["O", 0.7888, 0.197, 0.6243], ["O", 0.8567, 0.0723, 0.3209], ["O", 0.7079, 0.8021, 0.8131], ["O", 0.4275, 0.6742, 0.7461], ["B", 0.277, 0.0325, 0.7141], ["O", 0.89, 0.8524, 0.7422], ["O", 0.5608, 0.3434, 0.71], ["Al", 0.4042, 0.934, 0.6644], ["O", 0.637, 0.5374, 0.8123], ["O", 0.4018, 0.1154, 0.7357], ["O", 0.1496, 0.3426, 0.6465], ["Al", 0.1015, 0.4161, 0.6918], ["O", 0.6166, 0.6535, 0.8834], ["O", 0.4817, 0.6216, 0.5241], ["O", 0.9193, 0.7139, 0.8014], ["O", 0.6396, 0.3776, 0.5675], ["O", 0.0242, 0.5936, 0.5706], ["B", 0.5816, 0.5342, 0.8564], ["O", 0.0619, 0.5385, 0.4946], ["Al", 0.9634, 0.5688, 0.6346], ["O", 0.9649, 0.8637, 0.5714], ["O", 0.2666, 0.9661, 0.5759], ["O", 0.1472, 0.4868, 0.4228], ["O", 0.5939, 0.8834, 0.3638], ["O", 0.3257, 0.6298, 0.2089], ["O", 0.4217, 0.4716, 0.7024], ["B", 0.1865, 0.768, 0.8168], ["Al", 0.5898, 0.4994, 0.6889], ["O", 0.8713, 0.0833, 0.2336], ["O", 0.6831, 0.7891, 0.5673], ["O", 0.9785, 0.9016, 0.3858], ["O", 0.0398, 0.786, 0.4808], ["O", 0.2734, 0.7968, 0.5293], ["Al", 0.17, 0.2197, 0.3374], ["B", 0.9389, 0.1215, 0.2807], ["O", 0.5572, 0.9405, 0.5348], ["B", 0.4877, 0.5455, 0.4824], ["B", 0.6732, 0.8453, 0.6628], ["O", 0.7067, 0.6501, 0.7183], ["O", 0.5522, 0.9434, 0.7776], ["Al", 0.4034, 0.7974, 0.7705], ["Al", 0.8811, 0.1958, 0.5671], ["B", 0.7856, 0.898, 0.45], ["O", 0.2261, 0.3345, 0.5661], ["Al", 0.109, 0.7068, 0.5137], ["O", 0.5769, 0.1513, 0.5026], ["O", 0.0822, 0.258, 0.8189], ["O", 0.6993, 0.8637, 0.7153], ["Al", 0.8466, 0.9, 0.5941], ["Al", 0.1325, 0.1593, 0.5689], ["O", 0.7853, 0.6048, 0.4313], ["Al", 0.7561, 0.685, 0.7827], ["O", 0.4062, 0.5128, 0.4438], ["O", 0.7726, 0.2624, 0.8171], ["O", 0.6578, 0.1325, 0.3304], ["Al", 0.7392, 0.0372, 0.3669], ["Al", 0.3978, 0.6152, 0.6857], ["O", 0.7176, 0.9689, 0.6345], ["O", 0.3018, 0.0114, 0.6621], ["B", 0.1002, 0.3223, 0.7761], ["B", 0.2445, 0.4025, 0.6093], ["B", 0.1997, 0.7003, 0.69], ["O", 0.4905, 0.4127, 0.8775], ["B", 0.6826, 0.0641, 0.6422], ["O", 0.8718, 0.8621, 0.4721], ["O", 0.0844, 0.6478, 0.798], ["O", 0.1416, 0.0826, 0.5108], ["O", 0.9475, 0.0883, 0.5757], ["B", 0.023, 0.1216, 0.8353], ["O", 0.354, 0.8324, 0.6123], ["B", 0.8345, 0.2952, 0.664], ["O", 0.379, 0.2294, 0.5089], ["Al", 0.3018, 0.5246, 0.3991], ["Al", 0.6931, 0.9301, 0.7741], ["Al", 0.5878, 0.808, 0.5197], ["Al", 0.9347, 0.759, 0.424], ["B", 0.6066, 0.1481, 0.3754], ["O", 0.0467, 0.7162, 0.3869], ["O", 0.7671, 0.1449, 0.5164], ["O", 0.3094, 0.815, 0.7127], ["O", 0.6848, 0.3785, 0.4661], ["Al", 0.5318, 0.6281, 0.5927], ["O", 0.9143, 0.349, 0.4471], ["Al", 0.3319, 0.0993, 0.3798], ["O", 0.2157, 0.3814, 0.7451], ["O", 0.3855, 0.6764, 0.3691], ["B", 0.7909, 0.8004, 0.7069], ["O", 0.3829, 0.0838, 0.8572], ["B", 0.3039, 0.8659, 0.5727], ["O", 0.2645, 0.0803, 0.4399], ["O", 0.0507, 0.0359, 0.8128], ["O", 0.5057, 0.1666, 0.3851], ["Al", 0.5502, 0.295, 0.5136], ["O", 0.546, 0.7315, 0.6495], ["Al", 0.0386, 0.9009, 0.7801], ["B", 0.4491, 0.2527, 0.7341], ["O", 0.2539, 0.4059, 0.3463], ["O", 0.3083, 0.7841, 0.8229], ["O", 0.7942, 0.5176, 0.6314], ["O", 0.6227, 0.9939, 0.249], ["O", 0.5711, 0.0495, 0.6612], ["O", 0.0741, 0.1957, 0.2832], ["O", 0.1613, 0.6762, 0.2377], ["O", 0.2063, 0.5278, 0.285], ["O", 0.2203, 0.5903, 0.6857], ["O", 0.9819, 0.3649, 0.5572], ["B", 0.6798, 0.4705, 0.6032], ["O", 0.3577, 0.2854, 0.7565], ["O", 0.3644, 0.4569, 0.267], ["O", 0.84, 0.9937, 0.4119], ["B", 0.7411, 0.9863, 0.2379], ["O", 0.8699, 0.5062, 0.7629], ["O", 0.1618, 0.8759, 0.8232], ["B", 0.7782, 0.1508, 0.8274], ["B", 0.6849, 0.7813, 0.8647], ["O", 0.9577, 0.4155, 0.6575], ["O", 0.6833, 0.8448, 0.241], ["O", 0.7367, 0.8887, 0.8961], ["O", 0.8206, 0.0887, 0.793], ["O", 0.474, 0.7727, 0.2907], ["B", 0.4854, 0.7784, 0.3437], ["B", 0.6912, 0.5042, 0.4578], ["Al", 0.8445, 0.3439, 0.7626], ["O", 0.1558, 0.9655, 0.7313], ["O", 0.6569, 0.8466, 0.4619], ["O", 0.5942, 0.5214, 0.6207], ["O", 0.2661, 0.9219, 0.3619], ["B", 0.2698, 0.134, 0.4842], ["O", 0.5865, 0.5051, 0.4857], ["O", 0.9513, 0.087, 0.88], ["O", 0.7715, 0.2608, 0.7065], ["Al", 0.012, 0.9075, 0.5113], ["O", 0.0109, 0.3534, 0.751], ["B", 0.8138, 0.0248, 0.8836], ["B", 0.3351, 0.3795, 0.7366], ["O", 0.0657, 0.1434, 0.3884], ["O", 0.3573, 0.5308, 0.6179], ["B", 0.5763, 0.8566, 0.2615], ["B", 0.0173, 0.4867, 0.5427], ["B", 0.0399, 0.4496, 0.4501], ["O", 0.6932, 0.1403, 0.4111], ["B", 0.9546, 0.6181, 0.788], ["Al", 0.7459, 0.2536, 0.4632], ["O", 0.7476, 0.0949, 0.8751], ["B", 0.6229, 0.0681, 0.5199], ["H", 0.3715, 0.5807, 0.2179], ["H", 0.0985, 0.6575, 0.2645], ["H", 0.6098, 0.0969, 0.2991], ["H", 0.4029, 0.4047, 0.28], ["H", 0.2452, 0.9603, 0.8348], ["H", 0.4089, 0.178, 0.8538], ["H", 0.4572, 0.0758, 0.8438], ["H", 0.4547, 0.422, 0.9088]]}, "structure_after_r2scan": {"lattice_angstrom": [[11.424, 0.0, 0.0], [-5.712, 9.894, 0.0], [0.0, 0.0, 26.827]], "sites_fractional": [["W", 0.2072, 0.6817, 0.0565], ["Se", 0.8732, 0.3474, 0.994], ["Se", 0.8744, 0.3489, 0.119], ["W", 0.374, 0.0146, 0.0567], ["Se", 0.0408, 0.6818, 0.9941], ["Se", 0.0402, 0.6811, 0.1186], ["W", 0.207, 0.1812, 0.0569], ["Se", 0.8751, 0.8487, 0.9942], ["Se", 0.874, 0.8476, 0.119], ["W", 0.3738, 0.5153, 0.0567], ["Se", 0.0411, 0.1811, 0.9945], ["Se", 0.0409, 0.1819, 0.1192], ["W", 0.5399, 0.8478, 0.057], ["Se", 0.2069, 0.5147, 0.9942], ["Se", 0.2051, 0.5132, 0.1181], ["W", 0.5408, 0.3481, 0.0566], ["Se", 0.2075, 0.0149, 0.9944], ["Se", 0.2072, 0.0145, 0.119], ["W", 0.7079, 0.6818, 0.0561], ["Se", 0.3735, 0.3483, 0.9949], ["Se", 0.374, 0.3486, 0.119], ["W", 0.875, 0.0148, 0.0569], ["Se", 0.54, 0.6821, 0.9947], ["Se", 0.5424, 0.6815, 0.1185], ["W", 0.7073, 0.1827, 0.057], ["Se", 0.3743, 0.8484, 0.9943], ["Se", 0.3733, 0.8477, 0.1192], ["W", 0.8739, 0.5146, 0.0562], ["Se", 0.5406, 0.1813, 0.9943], ["Se", 0.5402, 0.1817, 0.1191], ["W", 0.0406, 0.8482, 0.0566], ["Se", 0.7071, 0.5146, 0.9939], ["Se", 0.7077, 0.5152, 0.1185], ["W", 0.0395, 0.3472, 0.0562], ["Se", 0.7077, 0.016, 0.9956], ["Se", 0.7076, 0.0149, 0.1189], ["B", 0.9664, 0.0118, 0.3942], ["O", 0.0763, 0.6902, 0.6718], ["O", 0.292, 0.1813, 0.3377], ["B", 0.2641, 0.6128, 0.2392], ["B", 0.2351, 0.0197, 0.617], ["O", 0.1808, 0.0978, 0.6168], ["B", 0.2849, 0.459, 0.2977], ["O", 0.7864, 0.8224, 0.6534], ["B", 0.1472, 0.8124, 0.373], ["O", 0.7786, 0.195, 0.6246], ["O", 0.8511, 0.0683, 0.3234], ["O", 0.6939, 0.7978, 0.8122], ["O", 0.4139, 0.6699, 0.7466], ["B", 0.2633, 0.0285, 0.7148], ["O", 0.8803, 0.8513, 0.7421], ["O", 0.5495, 0.3397, 0.7111], ["Al", 0.3943, 0.9325, 0.6667], ["O", 0.6217, 0.5302, 0.808], ["O", 0.3895, 0.1112, 0.7353], ["O", 0.1397, 0.3387, 0.6476], ["Al", 0.0913, 0.4126, 0.6927], ["O", 0.6063, 0.6425, 0.8808], ["O", 0.4721, 0.6169, 0.5249], ["O", 0.9071, 0.7117, 0.8015], ["O", 0.6229, 0.3693, 0.5683], ["O", 0.0147, 0.5864, 0.5703], ["B", 0.5675, 0.5241, 0.853], ["O", 0.0611, 0.5334, 0.4952], ["Al", 0.9533, 0.5644, 0.6342], ["O", 0.9556, 0.8544, 0.5715], ["O", 0.2564, 0.9591, 0.5765], ["O", 0.1336, 0.4744, 0.4214], ["O", 0.5904, 0.8718, 0.368], ["O", 0.3738, 0.6427, 0.2103], ["O", 0.4111, 0.469, 0.7037], ["B", 0.1775, 0.7718, 0.8163], ["Al", 0.5786, 0.4957, 0.6905], ["O", 0.863, 0.0727, 0.2362], ["O", 0.6732, 0.7844, 0.568], ["O", 0.9726, 0.8974, 0.3871], ["O", 0.0329, 0.7785, 0.4811], ["O", 0.2664, 0.7886, 0.5315], ["Al", 0.1641, 0.2167, 0.3387], ["B", 0.9317, 0.1134, 0.2823], ["O", 0.5466, 0.9354, 0.5361], ["B", 0.4772, 0.5421, 0.4822], ["B", 0.6628, 0.8436, 0.6628], ["O", 0.6985, 0.6486, 0.7172], ["O", 0.5408, 0.9417, 0.7729], ["Al", 0.3921, 0.7949, 0.7708], ["Al", 0.8703, 0.1898, 0.5679], ["B", 0.7796, 0.8938, 0.4513], ["O", 0.2155, 0.3294, 0.5669], ["Al", 0.1033, 0.7005, 0.5141], ["O", 0.5643, 0.1448, 0.5036], ["O", 0.0696, 0.2554, 0.8199], ["O", 0.6882, 0.8598, 0.7152], ["Al", 0.8385, 0.8929, 0.5932], ["Al", 0.1221, 0.1544, 0.5686], ["O", 0.7783, 0.5985, 0.4318], ["Al", 0.7437, 0.6821, 0.7823], ["O", 0.3945, 0.5107, 0.4441], ["O", 0.7602, 0.2595, 0.8177], ["O", 0.6431, 0.1163, 0.3317], ["Al", 0.7314, 0.0291, 0.368], ["Al", 0.3872, 0.6124, 0.6861], ["O", 0.7018, 0.9666, 0.6352], ["O", 0.2864, 0.0039, 0.6628], ["B", 0.0887, 0.3203, 0.7775], ["B", 0.2338, 0.3977, 0.6101], ["B", 0.1884, 0.6965, 0.6903], ["O", 0.4741, 0.4022, 0.8727], ["B", 0.6691, 0.0633, 0.6424], ["O", 0.8636, 0.8542, 0.473], ["O", 0.0771, 0.6529, 0.7954], ["O", 0.1307, 0.0752, 0.5111], ["O", 0.9363, 0.0809, 0.5759], ["B", 0.0051, 0.1187, 0.8371], ["O", 0.347, 0.8299, 0.6147], ["B", 0.8248, 0.2934, 0.6645], ["O", 0.3672, 0.2259, 0.5088], ["Al", 0.2914, 0.5207, 0.3978], ["Al", 0.6811, 0.927, 0.7737], ["Al", 0.5773, 0.8034, 0.5206], ["Al", 0.9276, 0.7527, 0.424], ["B", 0.5958, 0.1377, 0.3764], ["O", 0.0387, 0.7094, 0.3872], ["O", 0.7556, 0.1409, 0.5176], ["O", 0.2961, 0.8111, 0.7136], ["O", 0.6716, 0.3724, 0.4671], ["Al", 0.5211, 0.6229, 0.5933], ["O", 0.9022, 0.348, 0.4494], ["Al", 0.3231, 0.092, 0.3806], ["O", 0.2046, 0.3784, 0.7463], ["O", 0.3714, 0.6768, 0.371], ["B", 0.7816, 0.7993, 0.7068], ["O", 0.3643, 0.0878, 0.8594], ["B", 0.2961, 0.8598, 0.5745], ["O", 0.255, 0.0707, 0.4409], ["O", 0.0318, 0.0315, 0.815], ["O", 0.4966, 0.1585, 0.3871], ["Al", 0.5374, 0.2874, 0.514], ["O", 0.5363, 0.7265, 0.6498], ["Al", 0.0262, 0.9007, 0.782], ["B", 0.4375, 0.2487, 0.7351], ["O", 0.2513, 0.403, 0.346], ["O", 0.2992, 0.7877, 0.8227], ["O", 0.7836, 0.5106, 0.6303], ["O", 0.6156, 0.996, 0.247], ["O", 0.5586, 0.054, 0.6602], ["O", 0.0671, 0.1879, 0.2851], ["O", 0.1898, 0.6712, 0.2265], ["O", 0.2237, 0.5251, 0.2795], ["O", 0.2096, 0.5868, 0.6856], ["O", 0.9749, 0.3581, 0.5576], ["B", 0.6669, 0.4633, 0.6038], ["O", 0.3456, 0.2811, 0.7573], ["O", 0.3767, 0.4434, 0.2703], ["O", 0.8355, 0.9901, 0.4137], ["B", 0.731, 0.98, 0.2394], ["O", 0.8611, 0.5048, 0.7629], ["O", 0.1502, 0.877, 0.8246], ["B", 0.7597, 0.1434, 0.8256], ["B", 0.6716, 0.7722, 0.8642], ["O", 0.9487, 0.4124, 0.6577], ["O", 0.6675, 0.8393, 0.2467], ["O", 0.7215, 0.8778, 0.8958], ["O", 0.8074, 0.0883, 0.79], ["O", 0.4604, 0.7896, 0.2947], ["B", 0.475, 0.779, 0.3465], ["B", 0.6812, 0.4998, 0.4581], ["Al", 0.8336, 0.3415, 0.7635], ["O", 0.1429, 0.964, 0.7327], ["O", 0.652, 0.8457, 0.4641], ["O", 0.5833, 0.5161, 0.6219], ["O", 0.2567, 0.9161, 0.3618], ["B", 0.2592, 0.1273, 0.4844], ["O", 0.5774, 0.5042, 0.4849], ["O", 0.9282, 0.0863, 0.8801], ["O", 0.7618, 0.2599, 0.7069], ["Al", 0.0038, 0.899, 0.5116], ["O", 0.0006, 0.3523, 0.7519], ["B", 0.7903, 0.014, 0.8835], ["B", 0.3242, 0.3765, 0.7379], ["O", 0.0619, 0.1399, 0.3904], ["O", 0.3467, 0.5261, 0.6184], ["B", 0.5631, 0.8604, 0.2632], ["B", 0.0114, 0.4801, 0.5429], ["B", 0.0307, 0.4434, 0.4503], ["O", 0.6848, 0.1335, 0.4122], ["B", 0.9452, 0.6187, 0.7872], ["Al", 0.7339, 0.2483, 0.4635], ["O", 0.7165, 0.0737, 0.8704], ["B", 0.6116, 0.0629, 0.521], ["H", 0.4188, 0.5939, 0.2204], ["H", 0.1114, 0.6407, 0.2473], ["H", 0.6021, 0.0872, 0.2986], ["H", 0.4051, 0.3853, 0.2858], ["H", 0.2319, 0.9624, 0.8374], ["H", 0.3939, 0.1836, 0.8591], ["H", 0.4446, 0.0805, 0.8562], ["H", 0.4437, 0.4089, 0.9057]]}, "definitions": "The barrier for holes is the channel's valence edge less the insulator's, and that for electrons is the insulator's conduction edge less the channel's. By our own rule, the glass's valence edge passes over one filled level for every 20 anions, which in oxides usually puts it 0.2 to 0.7 eV under the highest, and with nitrogen can put it further. Its conduction edge passes over up to as many empty levels that are spread over fewer than ten atoms.", "run_times": ["r²SCAN and HSE06 on the channel in our DFT code, 2 runs (3 to 12 atoms): 24 to 45 s each on 16 vCPUs (AMD EPYC, Intel Xeon).", "melt, quench and vibrations of the glass with PET-MAD, 6 runs (125 atoms): 2,730 to 4,845 s each on 4 vCPUs (AMD EPYC).", "r²SCAN relaxation of the glass in our DFT code, 6 runs (125 atoms): 120 to 436 s each on 16 vCPUs (AMD EPYC, Intel Xeon).", "levels of the glass in our DFT code, once with HSE06 and twice with dielectric-dependent PBE0, 6 runs (125 atoms): 251 to 324 s each on 16 vCPUs (AMD EPYC, Intel Xeon).", "melt and quench of the film with PET-MAD, 16 runs (162 atoms): 988 to 3,281 s each on 4 vCPUs (AMD EPYC, Intel Xeon).", "relaxation of the sheet on the film with PET-MAD and D3, 16 runs (198 atoms): 589 to 755 s each on 4 vCPUs (AMD EPYC).", "r²SCAN+rVV10 relaxation of the stack in our DFT code, 16 runs (198 atoms): 75 to 157 s each on 16 vCPUs (AMD EPYC, Intel Xeon)."]}